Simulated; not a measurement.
{"formula": "BeZnSi2P4", "space_group": "I-4", "property": "orbital make-up of the electronic states", "method": {"name": "r²SCAN, with Löwdin's projections of the states", "program": "our DFT code", "known_error": "In our tests on 61 crystals, our DFT code and VASP agreed within 0.05 eV on a centre and 1 point on a share nine times in ten, but another choice of orbitals often changes a share by 10 to 60% of itself, and typically moves a centre by 0.1 eV, or by 0.3 for an early metal's d and 0.7 for a metal's p."}, "notes": ["Our DFT code projects the states on free atoms' orbitals, made orthogonal by Löwdin's method, and our own script averages over energy, so counts and shares are approximate.", "A shell's centre is the mean energy of the middle 80% of its filled states, over all its element's atoms, and its marks are the means around their 10% and 90% points. Its count includes its share of the bonds, so a formally empty shell has one too.", "In our tests against measurement (in arXiv:1505.05245 and arXiv:2007.11150), r²SCAN put the d states of Zn and Cd 1.6 to 3.2 eV too high.", "Energies are from the valence-band top, and states are counted down to −17 eV. A shell may have gaps between its marks, so its centre is a mean and needn't be a level. Weight in a distant band can pull a mark far out, and the centre too.", "The shares of the highest filled and the lowest empty state are means over any states that are degenerate with them. Those within 0.3 eV can differ, since a flatter band nearby can outweigh that state.", "The remaining notes are on the crystal's structure and ground state.", "The gap in r²SCAN is typically 20 to 30% too narrow, by our tests."], "caution": "Some of these results are doubtful; see the notes after them.", "values": {"filled_shells": {"Zn 3d": {"electrons_per_atom": 10.0, "centre_eV": -6.71, "lower_mark_eV": -7.1, "upper_mark_eV": -6.0}, "Si 3p": {"electrons_per_atom": 2.4, "centre_eV": null, "lower_mark_eV": null, "upper_mark_eV": -2.0}, "P 3p": {"electrons_per_atom": 3.9, "centre_eV": -3.17, "lower_mark_eV": -6.8, "upper_mark_eV": -0.8}}, "shares_within_0.3_eV_of_the_valence_band_top_percent": {"P 3p": 83, "Si 3p": 5, "Zn 3d": 2, "the rest": 11}, "shares_within_0.3_eV_of_the_conduction_band_bottom_percent": {"Si 3p": 32, "P 3p": 14, "the rest": 53}, "shares_of_the_highest_filled_state_percent": {"P 3p": 84, "Si 3p": 2, "Zn 3d": 2, "the rest": 11}, "shares_of_the_lowest_empty_state_percent": {"Si 3p": 33, "P 3p": 14, "the rest": 53}}, "structure": {"cell": {"a": 5.242, "c": 10.355}, "sites": [["Be", "2a", 0, 0, 0], ["Zn", "2c", 0, 0.5, 0.25], ["Si", "2b", 0, 0, 0.5], ["Si", "2d", 0, 0.5, 0.75], ["P", "8g", 0.2372, 0.2518, 0.8803]], "relaxed_in": "r²SCAN", "starting_structure": "a calculated one from the Open Quantum Materials Database"}, "ground_state": {"method": "r²SCAN", "program": "our DFT code", "energy_above_hull_meV_per_atom": 10, "magnetic_order": "none"}, "notes_on_the_results": {"notes": ["Part of Si 3p lies far down, among the s bands, which pull its lower mark down to −11.1 eV, and can pull its centre too, which comes out at −5.28 eV, so neither is given as a value.", "The rest of the states lies in shells that aren't named, such as most elements' outer s, or in no orbital, as between the atoms. At the conduction-band bottom it is so large that the named shells are a poor description. Most metals' empty p shells aren't projected on, so their neighbours' counts and shares take in part of that weight."]}, "run_times": {"this_property": ["Our DFT code, r²SCAN single point with density of states (8 atoms, 6×6×6 k-mesh, 12×12×12 k-mesh for the density of states): 8 s on 16 vCPUs (AMD EPYC)."]}}